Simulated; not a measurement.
{"material": "amorphous Y₀.₈B₀.₂O₁.₀₉N₀.₂₇ on GaN", "family": "amorphous insulators on GaN and silicon carbide", "design": {"channel": "GaN", "host": "Y", "guest": "B", "share": 0.2, "nitrogen": 0.2}, "what": "one periodic stack of amorphous Y₀.₈B₀.₂O₁.₀₉N₀.₂₇ and GaN(0001), with two interfaces", "formula": "Ga120Y37B9H18N134O57", "method": "Quenched from the melt with the learned potential PET-MAD, and partly relaxed in r²SCAN with the channel's inner planes held. The barriers use this stack's line-up, HSE06 edges for the channel, and dielectric-dependent PBE0 edges for the vibrating glass. The channel is two mirrored halves, whose backs are capped with hydrogen and face each other across a gap.", "check_against_measurements": {"summary": "Barriers for holes were compared with 18 photoemission values from three groups, mostly of simple oxides on GaN. A change of insulator within one group's values was 0.63 eV off, against 1.03 eV for predicting no change, but among the metal oxides alone it was hardly better than predicting no change. Barriers for electrons failed the same check (1.6 eV off, no better than no change), and oxynitrides, the interface's own dipole and the other properties are unchecked.", "properties": {"barrier for holes": {"bar": "missed, with an error in a change of 0.63 eV, where 0.5 was allowed and predicting no change gives 1.03", "least_change_taken_as_resolved": "0.65 eV"}}, "failed": {"barrier for electrons": "an error in a change of 1.63 eV, against a bar of 0.50 and 1.60 for predicting no change"}}, "known_limit": "Against 12 measured cases on GaN and SiC, ten of this method's conduction edges were within about 0.8 eV, as often high as low. MgO's was about 3 eV too low, and that of an oxide of Al and Ti 1.5 eV too high. So a change in the barrier for electrons between insulators was no better than predicting none.", "caveats": ["By our own rule, a cell is partly crystallised if its cations' strongest Bragg peak is over half a perfect crystal's. Glassy ones have 0.15 to 0.4 of it, and some lie between.", "The hybrid's gaps of these glasses can miss those of real films by about 2 eV either way. Silica's is 9.9 eV against a measured 8.9 (Afanas'ev and Stesmans, 2000), and MgO's barriers on GaN are 2.3 eV for holes and 0.1 for electrons, against a measured 1.2 and 2.8 (Supardan and colleagues, 2019)."], "quench_ps": 13.8, "partly_crystallised": false, "strongest_bragg_peak_of_the_cations": 0.168, "barriers_ev": {"electrons": 1.563, "holes": -0.083}, "r2scan_gap_at_one_k_point_ev": 1.362, "largest_force_left_ev_angstrom": 0.081, "structure_from_learned_potential": {"lattice_angstrom": [[9.567, 5.524, 0.0], [-9.567, 5.524, 0.0], [0.0, 0.0, 46.583]], "sites_fractional": [["Ga", 0.0003, 0.4946, 0.6006], ["Ga", 0.1623, 0.8229, 0.6031], ["Ga", 0.9999, 0.9951, 0.6018], ["Ga", 0.1645, 0.3248, 0.6056], ["Ga", 0.3361, 0.6646, 0.6056], ["Ga", 0.3318, 0.1603, 0.6006], ["Ga", 0.4932, 0.4894, 0.6032], ["Ga", 0.6676, 0.8239, 0.6049], ["Ga", 0.5006, 0.991, 0.6014], ["Ga", 0.6646, 0.3331, 0.5972], ["Ga", 0.8358, 0.6612, 0.6038], ["Ga", 0.8357, 0.1638, 0.5993], ["N", 0.1703, 0.6617, 0.5887], ["N", 0.331, 0.9894, 0.5891], ["N", 0.1654, 0.1635, 0.5887], ["N", 0.3288, 0.4947, 0.5908], ["N", 0.5022, 0.8254, 0.5894], ["N", 0.4958, 0.329, 0.5856], ["N", 0.6655, 0.657, 0.5901], ["N", 0.8302, 0.992, 0.5889], ["N", 0.6645, 0.1618, 0.5882], ["N", 0.8356, 0.4971, 0.5873], ["N", 0.9993, 0.8286, 0.5883], ["N", 0.0046, 0.331, 0.5883], ["Ga", 0.1684, 0.6668, 0.5469], ["Ga", 0.3326, 0.9982, 0.5467], ["Ga", 0.1664, 0.1671, 0.5467], ["Ga", 0.3324, 0.4993, 0.5479], ["Ga", 0.5002, 0.8311, 0.5471], ["Ga", 0.4988, 0.3336, 0.5451], ["Ga", 0.6666, 0.6651, 0.5475], ["Ga", 0.8324, 0.9975, 0.5467], ["Ga", 0.666, 0.1655, 0.5459], ["Ga", 0.8344, 0.5011, 0.5458], ["Ga", 0.0, 0.8326, 0.5467], ["Ga", 0.002, 0.3339, 0.5463], ["N", 0.0, 0.5, 0.5328], ["N", 0.1667, 0.8333, 0.5328], ["N", 0.0, 0.0, 0.5328], ["N", 0.1667, 0.3333, 0.5328], ["N", 0.3333, 0.6667, 0.5328], ["N", 0.3333, 0.1667, 0.5328], ["N", 0.5, 0.5, 0.5328], ["N", 0.6667, 0.8333, 0.5328], ["N", 0.5, 0.0, 0.5328], ["N", 0.6667, 0.3333, 0.5328], ["N", 0.8333, 0.6667, 0.5328], ["N", 0.8333, 0.1667, 0.5328], ["Ga", 0.0, 0.5, 0.4908], ["Ga", 0.1667, 0.8333, 0.4908], ["Ga", 0.0, 0.0, 0.4908], ["Ga", 0.1667, 0.3333, 0.4908], ["Ga", 0.3333, 0.6667, 0.4908], ["Ga", 0.3333, 0.1667, 0.4908], ["Ga", 0.5, 0.5, 0.4908], ["Ga", 0.6667, 0.8333, 0.4908], ["Ga", 0.5, 0.0, 0.4908], ["Ga", 0.6667, 0.3333, 0.4908], ["Ga", 0.8333, 0.6667, 0.4908], ["Ga", 0.8333, 0.1667, 0.4908], ["N", 0.1667, 0.6667, 0.4771], ["N", 0.3333, 1.0, 0.4771], ["N", 0.1667, 0.1667, 0.4771], ["N", 0.3333, 0.5, 0.4771], ["N", 0.5, 0.8333, 0.4771], ["N", 0.5, 0.3333, 0.4771], ["N", 0.6667, 0.6667, 0.4771], ["N", 0.8333, 1.0, 0.4771], ["N", 0.6667, 0.1667, 0.4771], ["N", 0.8333, 0.5, 0.4771], ["N", 0.0, 0.8333, 0.4771], ["N", 1.0, 0.3333, 0.4771], ["Ga", 0.1667, 0.6667, 0.4351], ["Ga", 0.3333, 1.0, 0.4351], ["Ga", 0.1667, 0.1667, 0.4351], ["Ga", 0.3333, 0.5, 0.4351], ["Ga", 0.5, 0.8333, 0.4351], ["Ga", 0.5, 0.3333, 0.4351], ["Ga", 0.6667, 0.6667, 0.4351], ["Ga", 0.8333, 1.0, 0.4351], ["Ga", 0.6667, 0.1667, 0.4351], ["Ga", 0.8333, 0.5, 0.4351], ["Ga", 0.0, 0.8333, 0.4351], ["Ga", 1.0, 0.3333, 0.4351], ["N", 0.0, 0.5, 0.4213], ["N", 0.1667, 0.8333, 0.4213], ["N", 0.0, 0.0, 0.4213], ["N", 0.1667, 0.3333, 0.4213], ["N", 0.3333, 0.6667, 0.4213], ["N", 0.3333, 0.1667, 0.4213], ["N", 0.5, 0.5, 0.4213], ["N", 0.6667, 0.8333, 0.4213], ["N", 0.5, 0.0, 0.4213], ["N", 0.6667, 0.3333, 0.4213], ["N", 0.8333, 0.6667, 0.4213], ["N", 0.8333, 0.1667, 0.4213], ["Ga", 0.0, 0.5, 0.3793], ["Ga", 0.1667, 0.8333, 0.3793], ["Ga", 0.0, 0.0, 0.3793], ["Ga", 0.1667, 0.3333, 0.3793], ["Ga", 0.3333, 0.6667, 0.3793], ["Ga", 0.3333, 0.1667, 0.3793], ["Ga", 0.5, 0.5, 0.3793], ["Ga", 0.6667, 0.8333, 0.3793], ["Ga", 0.5, 0.0, 0.3793], ["Ga", 0.6667, 0.3333, 0.3793], ["Ga", 0.8333, 0.6667, 0.3793], ["Ga", 0.8333, 0.1667, 0.3793], ["N", 0.1667, 0.6667, 0.3656], ["N", 0.3333, 1.0, 0.3656], ["N", 0.1667, 0.1667, 0.3656], ["N", 0.3333, 0.5, 0.3656], ["N", 0.5, 0.8333, 0.3656], ["N", 0.5, 0.3333, 0.3656], ["N", 0.6667, 0.6667, 0.3656], ["N", 0.8333, 1.0, 0.3656], ["N", 0.6667, 0.1667, 0.3656], ["N", 0.8333, 0.5, 0.3656], ["N", 0.0, 0.8333, 0.3656], ["N", 1.0, 0.3333, 0.3656], ["H", 0.3333, 1.0, 0.3437], ["H", 0.1667, 0.1667, 0.3437], ["H", 0.3333, 0.5, 0.3437], ["H", 0.5, 0.8333, 0.3437], ["H", 0.6667, 0.6667, 0.3437], ["H", 0.6667, 0.1667, 0.3437], ["H", 0.8333, 0.5, 0.3437], ["H", 0.0, 0.8333, 0.3437], ["H", 1.0, 0.3333, 0.3437], ["Ga", 0.0016, 0.5113, 0.9983], ["Ga", 0.1662, 0.8412, 0.9973], ["Ga", 0.9861, 0.9948, 0.9987], ["Ga", 0.1651, 0.3388, 0.9988], ["Ga", 0.3331, 0.6733, 0.0002], ["Ga", 0.3318, 0.1705, 0.0019], ["Ga", 0.4997, 0.5055, 0.0048], ["Ga", 0.6626, 0.8402, 0.0014], ["Ga", 0.4991, 0.0034, 0.0084], ["Ga", 0.6653, 0.3372, 0.0004], ["Ga", 0.8317, 0.6653, 0.9979], ["Ga", 0.835, 0.1754, 0.9969], ["N", 0.1686, 0.6763, 0.0136], ["N", 0.3328, 0.0058, 0.0143], ["N", 0.1608, 0.1663, 0.0118], ["N", 0.3302, 0.5036, 0.0142], ["N", 0.4974, 0.8366, 0.0164], ["N", 0.498, 0.3351, 0.016], ["N", 0.6696, 0.6747, 0.013], ["N", 0.8283, 0.007, 0.0138], ["N", 0.6673, 0.1715, 0.0132], ["N", 0.8302, 0.5005, 0.0138], ["N", 0.9962, 0.8335, 0.0126], ["N", 0.0005, 0.3411, 0.0125], ["Ga", 0.1665, 0.6679, 0.0552], ["Ga", 0.3308, 0.9997, 0.0568], ["Ga", 0.1649, 0.1666, 0.0551], ["Ga", 0.3316, 0.5, 0.0562], ["Ga", 0.4995, 0.8317, 0.0576], ["Ga", 0.5001, 0.3328, 0.057], ["Ga", 0.6691, 0.6687, 0.0558], ["Ga", 0.8333, 0.0017, 0.0555], ["Ga", 0.6697, 0.1694, 0.0563], ["Ga", 0.8338, 0.5007, 0.0555], ["Ga", 0.9996, 0.8331, 0.0548], ["Ga", 0.0001, 0.3348, 0.0548], ["N", 0.0, 0.5, 0.0695], ["N", 0.1667, 0.8333, 0.0695], ["N", 0.0, 0.0, 0.0695], ["N", 0.1667, 0.3333, 0.0695], ["N", 0.3333, 0.6667, 0.0695], ["N", 0.3333, 0.1667, 0.0695], ["N", 0.5, 0.5, 0.0695], ["N", 0.6667, 0.8333, 0.0695], ["N", 0.5, 0.0, 0.0695], ["N", 0.6667, 0.3333, 0.0695], ["N", 0.8333, 0.6667, 0.0695], ["N", 0.8333, 0.1667, 0.0695], ["Ga", 0.0, 0.5, 0.1115], ["Ga", 0.1667, 0.8333, 0.1115], ["Ga", 0.0, 0.0, 0.1115], ["Ga", 0.1667, 0.3333, 0.1115], ["Ga", 0.3333, 0.6667, 0.1115], ["Ga", 0.3333, 0.1667, 0.1115], ["Ga", 0.5, 0.5, 0.1115], ["Ga", 0.6667, 0.8333, 0.1115], ["Ga", 0.5, 0.0, 0.1115], ["Ga", 0.6667, 0.3333, 0.1115], ["Ga", 0.8333, 0.6667, 0.1115], ["Ga", 0.8333, 0.1667, 0.1115], ["N", 0.1667, 0.6667, 0.1253], ["N", 0.3333, 1.0, 0.1253], ["N", 0.1667, 0.1667, 0.1253], ["N", 0.3333, 0.5, 0.1253], ["N", 0.5, 0.8333, 0.1253], ["N", 0.5, 0.3333, 0.1253], ["N", 0.6667, 0.6667, 0.1253], ["N", 0.8333, 1.0, 0.1253], ["N", 0.6667, 0.1667, 0.1253], ["N", 0.8333, 0.5, 0.1253], ["N", 0.0, 0.8333, 0.1253], ["N", 1.0, 0.3333, 0.1253], ["Ga", 0.1667, 0.6667, 0.1673], ["Ga", 0.3333, 1.0, 0.1673], ["Ga", 0.1667, 0.1667, 0.1673], ["Ga", 0.3333, 0.5, 0.1673], ["Ga", 0.5, 0.8333, 0.1673], ["Ga", 0.5, 0.3333, 0.1673], ["Ga", 0.6667, 0.6667, 0.1673], ["Ga", 0.8333, 1.0, 0.1673], ["Ga", 0.6667, 0.1667, 0.1673], ["Ga", 0.8333, 0.5, 0.1673], ["Ga", 0.0, 0.8333, 0.1673], ["Ga", 1.0, 0.3333, 0.1673], ["N", 0.0, 0.5, 0.181], ["N", 0.1667, 0.8333, 0.181], ["N", 0.0, 0.0, 0.181], ["N", 0.1667, 0.3333, 0.181], ["N", 0.3333, 0.6667, 0.181], ["N", 0.3333, 0.1667, 0.181], ["N", 0.5, 0.5, 0.181], ["N", 0.6667, 0.8333, 0.181], ["N", 0.5, 0.0, 0.181], ["N", 0.6667, 0.3333, 0.181], ["N", 0.8333, 0.6667, 0.181], ["N", 0.8333, 0.1667, 0.181], ["Ga", 0.0, 0.5, 0.223], ["Ga", 0.1667, 0.8333, 0.223], ["Ga", 0.0, 0.0, 0.223], ["Ga", 0.1667, 0.3333, 0.223], ["Ga", 0.3333, 0.6667, 0.223], ["Ga", 0.3333, 0.1667, 0.223], ["Ga", 0.5, 0.5, 0.223], ["Ga", 0.6667, 0.8333, 0.223], ["Ga", 0.5, 0.0, 0.223], ["Ga", 0.6667, 0.3333, 0.223], ["Ga", 0.8333, 0.6667, 0.223], ["Ga", 0.8333, 0.1667, 0.223], ["N", 0.1667, 0.6667, 0.2368], ["N", 0.3333, 1.0, 0.2368], ["N", 0.1667, 0.1667, 0.2368], ["N", 0.3333, 0.5, 0.2368], ["N", 0.5, 0.8333, 0.2368], ["N", 0.5, 0.3333, 0.2368], ["N", 0.6667, 0.6667, 0.2368], ["N", 0.8333, 1.0, 0.2368], ["N", 0.6667, 0.1667, 0.2368], ["N", 0.8333, 0.5, 0.2368], ["N", 0.0, 0.8333, 0.2368], ["N", 1.0, 0.3333, 0.2368], ["H", 0.3333, 1.0, 0.2587], ["H", 0.1667, 0.1667, 0.2587], ["H", 0.3333, 0.5, 0.2587], ["H", 0.5, 0.8333, 0.2587], ["H", 0.6667, 0.6667, 0.2587], ["H", 0.6667, 0.1667, 0.2587], ["H", 0.8333, 0.5, 0.2587], ["H", 0.0, 0.8333, 0.2587], ["H", 1.0, 0.3333, 0.2587], ["O", 0.1557, 0.6858, 0.8206], ["O", 0.2107, 0.5484, 0.9112], ["Y", 0.2953, 0.2726, 0.6758], ["O", 0.773, 0.8254, 0.9064], ["Y", 0.7523, 0.6161, 0.9061], ["O", 0.0055, 0.5271, 0.6411], ["O", 0.5532, 0.9942, 0.8297], ["B", 0.1409, 0.6138, 0.7956], ["O", 0.8476, 0.191, 0.6381], ["O", 0.3281, 0.2558, 0.7273], ["Y", 0.7547, 0.2748, 0.8687], ["N", 0.3739, 0.1775, 0.6401], ["O", 0.3633, 0.2242, 0.9606], ["O", 0.2297, 0.4175, 0.8501], ["Y", 0.0587, 0.2216, 0.8698], ["O", 0.9171, 0.9489, 0.7007], ["O", 0.9009, 0.3449, 0.7517], ["Y", 0.1309, 0.4118, 0.7409], ["N", 0.0127, 0.5524, 0.959], ["B", 0.5784, 0.0895, 0.7687], ["Y", 0.1527, 0.871, 0.7952], ["O", 0.7226, 0.0453, 0.8839], ["O", 0.7042, 0.3951, 0.8971], ["Y", 0.9991, 0.3739, 0.9298], ["Y", 0.4847, 0.927, 0.8778], ["O", 0.9977, 0.0036, 0.8541], ["Y", 0.7998, 0.1195, 0.7344], ["O", 0.8334, 0.6359, 0.9584], ["O", 0.1093, 0.4769, 0.7957], ["Y", 0.9305, 0.1096, 0.6695], ["O", 0.5047, 0.4883, 0.9057], ["O", 0.9711, 0.6572, 0.918], ["O", 0.448, 0.0614, 0.7782], ["N", 0.6405, 0.4569, 0.7058], ["Y", 0.4748, 0.4901, 0.7304], ["O", 0.6256, 0.8625, 0.963], ["O", 0.5009, 0.4731, 0.9652], ["Y", 0.1688, 0.7656, 0.7255], ["O", 0.9209, 0.1857, 0.8297], ["N", 0.4773, 0.1287, 0.8714], ["Y", 0.6632, 0.5996, 0.6659], ["O", 0.6088, 0.1379, 0.7409], ["O", 0.344, 0.5245, 0.7643], ["N", 0.487, 0.4928, 0.8161], ["Y", 0.2057, 1.0, 0.8686], ["O", 0.5123, 0.2055, 0.6895], ["B", 0.6416, 0.9873, 0.8101], ["O", 0.7575, 0.325, 0.695], ["O", 0.0206, 0.2277, 0.7106], ["Y", 0.3266, 0.9749, 0.6618], ["O", 0.2041, 0.0328, 0.6911], ["Y", 0.4937, 0.1625, 0.8231], ["Y", 0.8748, 0.3041, 0.7994], ["Y", 0.4785, 0.264, 0.9062], ["O", 0.9509, 0.9907, 0.9603], ["O", 0.2416, 0.817, 0.8842], ["O", 0.147, 0.3127, 0.6471], ["Y", 0.7867, 0.0062, 0.93], ["O", 0.7106, 0.6532, 0.8577], ["O", 0.6086, 0.3293, 0.9616], ["B", 0.6311, 0.3313, 0.6968], ["O", 0.8323, 0.1977, 0.9581], ["N", 0.728, 0.3587, 0.8231], ["O", 0.3657, 0.8901, 0.7031], ["Y", 0.1426, 0.1372, 0.9387], ["N", 0.6603, 0.6165, 0.7658], ["O", 0.3478, 0.6694, 0.6463], ["N", 0.1348, 0.7871, 0.6448], ["O", 0.2611, 0.0486, 0.8237], ["Y", 0.2116, 0.7471, 0.9313], ["O", 0.8548, 0.9667, 0.7552], ["Y", 0.0005, 0.8585, 0.672], ["Y", 0.9326, 0.0204, 0.8009], ["Y", 0.1727, 0.5064, 0.669], ["O", 0.9417, 0.8151, 0.8017], ["O", 0.1961, 0.8928, 0.9599], ["O", 0.004, 0.0041, 0.6412], ["Y", 0.7273, 0.5666, 0.8139], ["O", 0.6331, 0.3351, 0.6372], ["B", 0.0018, 0.653, 0.6438], ["O", 0.9522, 0.7164, 0.7152], ["B", 0.4937, 0.8191, 0.9504], ["O", 0.6046, 0.6996, 0.7034], ["B", 0.4949, 0.3454, 0.963], ["N", 0.3684, 0.7008, 0.9607], ["O", 0.5114, 0.9779, 0.6423], ["Y", 0.5357, 0.8247, 0.6755], ["N", 0.8702, 0.6538, 0.6447], ["Y", 0.7937, 0.7741, 0.733], ["O", 0.4907, 0.8887, 0.9263], ["O", 0.7129, 0.0376, 0.6897], ["B", 0.937, 0.6131, 0.9463], ["Y", 0.2486, 0.3763, 0.8029], ["O", 0.994, 0.1775, 0.9146], ["O", 0.1821, 0.9493, 0.7502], ["Y", 0.3946, 0.0984, 0.73], ["Y", 0.6757, 0.1782, 0.6594], ["O", 0.6662, 0.7945, 0.6445], ["Y", 0.5317, 0.6738, 0.7891], ["N", 0.0923, 0.2112, 0.7742], ["N", 0.4788, 0.4356, 0.6437], ["Y", 0.1858, 0.5923, 0.8653], ["O", 0.1754, 0.3488, 0.9582], ["N", 0.684, 0.0752, 0.7843], ["O", 0.9774, 0.3831, 0.8805], ["N", 0.2438, 0.1773, 0.8961], ["Y", 0.4631, 0.5369, 0.8612], ["Y", 0.0922, 0.0889, 0.7348], ["Y", 0.3605, 0.5196, 0.9356], ["O", 0.2969, 0.4632, 0.7004], ["O", 0.1525, 0.682, 0.7697], ["O", 0.6908, 0.8932, 0.8148], ["Y", 0.8593, 0.488, 0.725], ["B", 0.496, 0.3144, 0.6402], ["O", 0.0831, 0.5478, 0.7102], ["Y", 0.7765, 0.8837, 0.8628], ["O", 0.4259, 0.7089, 0.8631]]}, "structure_after_r2scan": {"lattice_angstrom": [[9.567, 5.524, 0.0], [-9.567, 5.524, 0.0], [0.0, 0.0, 46.583]], "sites_fractional": [["Ga", 0.002, 0.4961, 0.6006], ["Ga", 0.1642, 0.8247, 0.6029], ["Ga", 0.0011, 0.9962, 0.602], ["Ga", 0.1665, 0.3265, 0.6057], ["Ga", 0.3374, 0.666, 0.6056], ["Ga", 0.3339, 0.1627, 0.6008], ["Ga", 0.4957, 0.4911, 0.6036], ["Ga", 0.6689, 0.8259, 0.605], ["Ga", 0.5027, 0.9927, 0.6017], ["Ga", 0.6664, 0.3336, 0.5974], ["Ga", 0.8377, 0.6626, 0.6038], ["Ga", 0.8369, 0.1655, 0.5997], ["N", 0.1717, 0.6631, 0.5885], ["N", 0.333, 0.9916, 0.5892], ["N", 0.1669, 0.1648, 0.5887], ["N", 0.3312, 0.4962, 0.5907], ["N", 0.5035, 0.827, 0.5894], ["N", 0.4981, 0.3308, 0.5856], ["N", 0.6676, 0.6592, 0.5902], ["N", 0.8317, 0.994, 0.5889], ["N", 0.6662, 0.1628, 0.5879], ["N", 0.8371, 0.4981, 0.5874], ["N", 0.001, 0.8301, 0.5882], ["N", 0.0061, 0.3324, 0.5884], ["Ga", 0.1686, 0.6669, 0.5469], ["Ga", 0.3329, 0.9984, 0.5469], ["Ga", 0.1665, 0.1673, 0.5469], ["Ga", 0.3326, 0.4995, 0.548], ["Ga", 0.5003, 0.8313, 0.5473], ["Ga", 0.4991, 0.3338, 0.5452], ["Ga", 0.6668, 0.6654, 0.5477], ["Ga", 0.8325, 0.9979, 0.5469], ["Ga", 0.6661, 0.1655, 0.546], ["Ga", 0.8346, 0.5012, 0.5459], ["Ga", 0.0001, 0.8329, 0.5468], ["Ga", 0.0022, 0.3341, 0.5465], ["N", 0.0, 0.5, 0.5328], ["N", 0.1667, 0.8333, 0.5328], ["N", 0.0, 0.0, 0.5328], ["N", 0.1667, 0.3333, 0.5328], ["N", 0.3333, 0.6667, 0.5328], ["N", 0.3333, 0.1667, 0.5328], ["N", 0.5, 0.5, 0.5328], ["N", 0.6667, 0.8333, 0.5328], ["N", 0.5, 0.0, 0.5328], ["N", 0.6667, 0.3333, 0.5328], ["N", 0.8333, 0.6667, 0.5328], ["N", 0.8333, 0.1667, 0.5328], ["Ga", 0.0, 0.5, 0.4908], ["Ga", 0.1667, 0.8333, 0.4908], ["Ga", 0.0, 0.0, 0.4908], ["Ga", 0.1667, 0.3333, 0.4908], ["Ga", 0.3333, 0.6667, 0.4908], ["Ga", 0.3333, 0.1667, 0.4908], ["Ga", 0.5, 0.5, 0.4908], ["Ga", 0.6667, 0.8333, 0.4908], ["Ga", 0.5, 0.0, 0.4908], ["Ga", 0.6667, 0.3333, 0.4908], ["Ga", 0.8333, 0.6667, 0.4908], ["Ga", 0.8333, 0.1667, 0.4908], ["N", 0.1667, 0.6667, 0.4771], ["N", 0.3333, 1.0, 0.4771], ["N", 0.1667, 0.1667, 0.4771], ["N", 0.3333, 0.5, 0.4771], ["N", 0.5, 0.8333, 0.4771], ["N", 0.5, 0.3333, 0.4771], ["N", 0.6667, 0.6667, 0.4771], ["N", 0.8333, 1.0, 0.4771], ["N", 0.6667, 0.1667, 0.4771], ["N", 0.8333, 0.5, 0.4771], ["N", 0.0, 0.8333, 0.4771], ["N", 1.0, 0.3333, 0.4771], ["Ga", 0.1667, 0.6667, 0.4351], ["Ga", 0.3333, 1.0, 0.4351], ["Ga", 0.1667, 0.1667, 0.4351], ["Ga", 0.3333, 0.5, 0.4351], ["Ga", 0.5, 0.8333, 0.4351], ["Ga", 0.5, 0.3333, 0.4351], ["Ga", 0.6667, 0.6667, 0.4351], ["Ga", 0.8333, 1.0, 0.4351], ["Ga", 0.6667, 0.1667, 0.4351], ["Ga", 0.8333, 0.5, 0.4351], ["Ga", 0.0, 0.8333, 0.4351], ["Ga", 1.0, 0.3333, 0.4351], ["N", 0.0, 0.5, 0.4213], ["N", 0.1667, 0.8333, 0.4213], ["N", 0.0, 0.0, 0.4213], ["N", 0.1667, 0.3333, 0.4213], ["N", 0.3333, 0.6667, 0.4213], ["N", 0.3333, 0.1667, 0.4213], ["N", 0.5, 0.5, 0.4213], ["N", 0.6667, 0.8333, 0.4213], ["N", 0.5, 0.0, 0.4213], ["N", 0.6667, 0.3333, 0.4213], ["N", 0.8333, 0.6667, 0.4213], ["N", 0.8333, 0.1667, 0.4213], ["Ga", 0.0, 0.5, 0.3793], ["Ga", 0.1667, 0.8333, 0.3793], ["Ga", 0.0, 0.0, 0.3793], ["Ga", 0.1667, 0.3333, 0.3793], ["Ga", 0.3333, 0.6667, 0.3793], ["Ga", 0.3333, 0.1667, 0.3793], ["Ga", 0.5, 0.5, 0.3793], ["Ga", 0.6667, 0.8333, 0.3793], ["Ga", 0.5, 0.0, 0.3793], ["Ga", 0.6667, 0.3333, 0.3793], ["Ga", 0.8333, 0.6667, 0.3793], ["Ga", 0.8333, 0.1667, 0.3793], ["N", 0.1667, 0.6667, 0.3656], ["N", 0.3333, 1.0, 0.3656], ["N", 0.1667, 0.1667, 0.3656], ["N", 0.3333, 0.5, 0.3656], ["N", 0.5, 0.8333, 0.3656], ["N", 0.5, 0.3333, 0.3656], ["N", 0.6667, 0.6667, 0.3656], ["N", 0.8333, 1.0, 0.3656], ["N", 0.6667, 0.1667, 0.3656], ["N", 0.8333, 0.5, 0.3656], ["N", 0.0, 0.8333, 0.3656], ["N", 1.0, 0.3333, 0.3656], ["H", 0.3333, 1.0, 0.3437], ["H", 0.1667, 0.1667, 0.3437], ["H", 0.3333, 0.5, 0.3437], ["H", 0.5, 0.8333, 0.3437], ["H", 0.6667, 0.6667, 0.3437], ["H", 0.6667, 0.1667, 0.3437], ["H", 0.8333, 0.5, 0.3437], ["H", 0.0, 0.8333, 0.3437], ["H", 1.0, 0.3333, 0.3437], ["Ga", 0.002, 0.5107, 0.998], ["Ga", 0.167, 0.8401, 0.9973], ["Ga", 0.9867, 0.9945, 0.9984], ["Ga", 0.1657, 0.3387, 0.9984], ["Ga", 0.3339, 0.6726, 0.9997], ["Ga", 0.3318, 0.1701, 0.0018], ["Ga", 0.4999, 0.5053, 0.0044], ["Ga", 0.663, 0.8406, 0.001], ["Ga", 0.4993, 0.0031, 0.0076], ["Ga", 0.6655, 0.3372, 0.0], ["Ga", 0.8329, 0.6654, 0.9975], ["Ga", 0.8356, 0.175, 0.9965], ["N", 0.1695, 0.6754, 0.0136], ["N", 0.3333, 0.0058, 0.0144], ["N", 0.1611, 0.1664, 0.012], ["N", 0.3308, 0.5031, 0.0142], ["N", 0.4978, 0.8366, 0.0162], ["N", 0.4987, 0.3353, 0.0159], ["N", 0.6701, 0.6747, 0.0128], ["N", 0.8288, 0.0067, 0.0137], ["N", 0.6677, 0.1717, 0.013], ["N", 0.8303, 0.5006, 0.0136], ["N", 0.997, 0.8333, 0.0125], ["N", 0.001, 0.3405, 0.0124], ["Ga", 0.1667, 0.6678, 0.055], ["Ga", 0.331, 0.9998, 0.0566], ["Ga", 0.1647, 0.1667, 0.0549], ["Ga", 0.3315, 0.4999, 0.0559], ["Ga", 0.4993, 0.8318, 0.0573], ["Ga", 0.5002, 0.333, 0.0568], ["Ga", 0.6692, 0.6688, 0.0555], ["Ga", 0.8333, 0.0018, 0.0552], ["Ga", 0.6696, 0.1694, 0.0559], ["Ga", 0.8338, 0.5007, 0.0552], ["Ga", 0.9995, 0.833, 0.0546], ["Ga", 0.0002, 0.3348, 0.0545], ["N", 0.0, 0.5, 0.0695], ["N", 0.1667, 0.8333, 0.0695], ["N", 0.0, 0.0, 0.0695], ["N", 0.1667, 0.3333, 0.0695], ["N", 0.3333, 0.6667, 0.0695], ["N", 0.3333, 0.1667, 0.0695], ["N", 0.5, 0.5, 0.0695], ["N", 0.6667, 0.8333, 0.0695], ["N", 0.5, 0.0, 0.0695], ["N", 0.6667, 0.3333, 0.0695], ["N", 0.8333, 0.6667, 0.0695], ["N", 0.8333, 0.1667, 0.0695], ["Ga", 0.0, 0.5, 0.1115], ["Ga", 0.1667, 0.8333, 0.1115], ["Ga", 0.0, 0.0, 0.1115], ["Ga", 0.1667, 0.3333, 0.1115], ["Ga", 0.3333, 0.6667, 0.1115], ["Ga", 0.3333, 0.1667, 0.1115], ["Ga", 0.5, 0.5, 0.1115], ["Ga", 0.6667, 0.8333, 0.1115], ["Ga", 0.5, 0.0, 0.1115], ["Ga", 0.6667, 0.3333, 0.1115], ["Ga", 0.8333, 0.6667, 0.1115], ["Ga", 0.8333, 0.1667, 0.1115], ["N", 0.1667, 0.6667, 0.1253], ["N", 0.3333, 1.0, 0.1253], ["N", 0.1667, 0.1667, 0.1253], ["N", 0.3333, 0.5, 0.1253], ["N", 0.5, 0.8333, 0.1253], ["N", 0.5, 0.3333, 0.1253], ["N", 0.6667, 0.6667, 0.1253], ["N", 0.8333, 1.0, 0.1253], ["N", 0.6667, 0.1667, 0.1253], ["N", 0.8333, 0.5, 0.1253], ["N", 0.0, 0.8333, 0.1253], ["N", 1.0, 0.3333, 0.1253], ["Ga", 0.1667, 0.6667, 0.1673], ["Ga", 0.3333, 1.0, 0.1673], ["Ga", 0.1667, 0.1667, 0.1673], ["Ga", 0.3333, 0.5, 0.1673], ["Ga", 0.5, 0.8333, 0.1673], ["Ga", 0.5, 0.3333, 0.1673], ["Ga", 0.6667, 0.6667, 0.1673], ["Ga", 0.8333, 1.0, 0.1673], ["Ga", 0.6667, 0.1667, 0.1673], ["Ga", 0.8333, 0.5, 0.1673], ["Ga", 0.0, 0.8333, 0.1673], ["Ga", 1.0, 0.3333, 0.1673], ["N", 0.0, 0.5, 0.181], ["N", 0.1667, 0.8333, 0.181], ["N", 0.0, 0.0, 0.181], ["N", 0.1667, 0.3333, 0.181], ["N", 0.3333, 0.6667, 0.181], ["N", 0.3333, 0.1667, 0.181], ["N", 0.5, 0.5, 0.181], ["N", 0.6667, 0.8333, 0.181], ["N", 0.5, 0.0, 0.181], ["N", 0.6667, 0.3333, 0.181], ["N", 0.8333, 0.6667, 0.181], ["N", 0.8333, 0.1667, 0.181], ["Ga", 0.0, 0.5, 0.223], ["Ga", 0.1667, 0.8333, 0.223], ["Ga", 0.0, 0.0, 0.223], ["Ga", 0.1667, 0.3333, 0.223], ["Ga", 0.3333, 0.6667, 0.223], ["Ga", 0.3333, 0.1667, 0.223], ["Ga", 0.5, 0.5, 0.223], ["Ga", 0.6667, 0.8333, 0.223], ["Ga", 0.5, 0.0, 0.223], ["Ga", 0.6667, 0.3333, 0.223], ["Ga", 0.8333, 0.6667, 0.223], ["Ga", 0.8333, 0.1667, 0.223], ["N", 0.1667, 0.6667, 0.2368], ["N", 0.3333, 1.0, 0.2368], ["N", 0.1667, 0.1667, 0.2368], ["N", 0.3333, 0.5, 0.2368], ["N", 0.5, 0.8333, 0.2368], ["N", 0.5, 0.3333, 0.2368], ["N", 0.6667, 0.6667, 0.2368], ["N", 0.8333, 1.0, 0.2368], ["N", 0.6667, 0.1667, 0.2368], ["N", 0.8333, 0.5, 0.2368], ["N", 0.0, 0.8333, 0.2368], ["N", 1.0, 0.3333, 0.2368], ["H", 0.3333, 1.0, 0.2587], ["H", 0.1667, 0.1667, 0.2587], ["H", 0.3333, 0.5, 0.2587], ["H", 0.5, 0.8333, 0.2587], ["H", 0.6667, 0.6667, 0.2587], ["H", 0.6667, 0.1667, 0.2587], ["H", 0.8333, 0.5, 0.2587], ["H", 0.0, 0.8333, 0.2587], ["H", 1.0, 0.3333, 0.2587], ["O", 0.1661, 0.6947, 0.8205], ["O", 0.2099, 0.5463, 0.9107], ["Y", 0.3021, 0.2801, 0.6766], ["O", 0.7738, 0.8228, 0.9064], ["Y", 0.7546, 0.6135, 0.9055], ["O", 0.0111, 0.5323, 0.6408], ["O", 0.5599, 0.9975, 0.8294], ["B", 0.1446, 0.6177, 0.7961], ["O", 0.8469, 0.1918, 0.6384], ["O", 0.3342, 0.2622, 0.7274], ["Y", 0.756, 0.2716, 0.868], ["N", 0.3759, 0.1819, 0.6401], ["O", 0.362, 0.2224, 0.961], ["O", 0.2328, 0.4163, 0.8504], ["Y", 0.0594, 0.2199, 0.8694], ["O", 0.9176, 0.9497, 0.7004], ["O", 0.9074, 0.3488, 0.7516], ["Y", 0.1368, 0.4147, 0.7411], ["N", 0.0136, 0.5504, 0.9589], ["B", 0.5843, 0.0935, 0.7687], ["Y", 0.1642, 0.8788, 0.7951], ["O", 0.7263, 0.0425, 0.8834], ["O", 0.7101, 0.3928, 0.8972], ["Y", 0.9967, 0.3734, 0.9286], ["Y", 0.4874, 0.9244, 0.8768], ["O", 0.0008, 0.0014, 0.8547], ["Y", 0.8046, 0.123, 0.7348], ["O", 0.8372, 0.6378, 0.9582], ["O", 0.1118, 0.4805, 0.7972], ["Y", 0.932, 0.1104, 0.6696], ["O", 0.5099, 0.4872, 0.9059], ["O", 0.974, 0.6555, 0.9178], ["O", 0.4529, 0.0624, 0.7782], ["N", 0.6463, 0.4662, 0.7059], ["Y", 0.4811, 0.4969, 0.7311], ["O", 0.6273, 0.8671, 0.963], ["O", 0.4985, 0.4714, 0.965], ["Y", 0.1747, 0.7692, 0.7262], ["O", 0.9235, 0.1841, 0.8294], ["N", 0.4818, 0.1282, 0.8712], ["Y", 0.6682, 0.6072, 0.6666], ["O", 0.6159, 0.1463, 0.7411], ["O", 0.3478, 0.5308, 0.7652], ["N", 0.4906, 0.4897, 0.8164], ["Y", 0.2119, 0.0031, 0.8685], ["O", 0.5156, 0.2145, 0.6896], ["B", 0.6472, 0.9887, 0.8099], ["O", 0.7616, 0.3332, 0.6948], ["O", 0.0269, 0.2315, 0.71], ["Y", 0.3286, 0.9803, 0.662], ["O", 0.2072, 0.0399, 0.6911], ["Y", 0.4979, 0.1657, 0.823], ["Y", 0.8798, 0.3047, 0.7992], ["Y", 0.484, 0.2615, 0.9062], ["O", 0.9531, 0.9912, 0.9602], ["O", 0.2452, 0.8158, 0.8836], ["O", 0.152, 0.3169, 0.6469], ["Y", 0.7881, 0.0045, 0.9293], ["O", 0.7148, 0.6517, 0.8576], ["O", 0.6074, 0.3287, 0.9614], ["B", 0.6357, 0.3401, 0.697], ["O", 0.8337, 0.1966, 0.9578], ["N", 0.7332, 0.3588, 0.8226], ["O", 0.3697, 0.8957, 0.7028], ["Y", 0.1441, 0.1389, 0.9383], ["N", 0.6633, 0.6202, 0.7663], ["O", 0.3497, 0.6706, 0.646], ["N", 0.1386, 0.7923, 0.6444], ["O", 0.2669, 0.0573, 0.8236], ["Y", 0.214, 0.7451, 0.9305], ["O", 0.8623, 0.972, 0.7548], ["Y", 0.0042, 0.8618, 0.6726], ["Y", 0.9382, 0.0223, 0.8003], ["Y", 0.1757, 0.5089, 0.6695], ["O", 0.9544, 0.8251, 0.8002], ["O", 0.201, 0.8889, 0.9599], ["O", 0.0033, 0.0043, 0.6411], ["Y", 0.7255, 0.561, 0.814], ["O", 0.6354, 0.3325, 0.6369], ["B", 0.0059, 0.6575, 0.6437], ["O", 0.959, 0.7205, 0.7154], ["B", 0.4954, 0.8171, 0.95], ["O", 0.6086, 0.7057, 0.7041], ["B", 0.4932, 0.3443, 0.9629], ["N", 0.3705, 0.6984, 0.9603], ["O", 0.5129, 0.9819, 0.6422], ["Y", 0.537, 0.8265, 0.6761], ["N", 0.8741, 0.6581, 0.6445], ["Y", 0.7992, 0.7763, 0.7339], ["O", 0.4923, 0.882, 0.9251], ["O", 0.7148, 0.0395, 0.6901], ["B", 0.9398, 0.613, 0.9462], ["Y", 0.2517, 0.3785, 0.8033], ["O", 0.9952, 0.1777, 0.9143], ["O", 0.1897, 0.9548, 0.7498], ["Y", 0.4009, 0.1047, 0.7303], ["Y", 0.6774, 0.1796, 0.661], ["O", 0.6673, 0.7994, 0.6445], ["Y", 0.5352, 0.6751, 0.7904], ["N", 0.0973, 0.2168, 0.7735], ["N", 0.4874, 0.4405, 0.6439], ["Y", 0.1871, 0.5905, 0.8646], ["O", 0.1766, 0.3498, 0.958], ["N", 0.6884, 0.0745, 0.7837], ["O", 0.9792, 0.3814, 0.8796], ["N", 0.25, 0.1795, 0.8963], ["Y", 0.4641, 0.5327, 0.8614], ["Y", 0.0961, 0.0918, 0.7346], ["Y", 0.3604, 0.5171, 0.9347], ["O", 0.3028, 0.4702, 0.7005], ["O", 0.1518, 0.6811, 0.7697], ["O", 0.6946, 0.8928, 0.8145], ["Y", 0.8665, 0.4925, 0.7253], ["B", 0.5006, 0.3168, 0.6403], ["O", 0.0885, 0.5522, 0.7101], ["Y", 0.7794, 0.881, 0.8625], ["O", 0.4287, 0.7063, 0.8622]]}, "definitions": "The barrier for holes is the channel's valence edge less the insulator's, and that for electrons is the insulator's conduction edge less the channel's. By our own rule, the glass's valence edge passes over one filled level for every 20 anions, which in oxides usually puts it 0.2 to 0.7 eV under the highest, and with nitrogen can put it further. Its conduction edge passes over up to as many empty levels that are spread over fewer than ten atoms.", "run_times": ["r²SCAN and HSE06 on the channel's crystal (4 atoms): 11 s on 16 vCPUs (Intel Xeon).", "melt, quench and vibrations of the glass with PET-MAD, 6 runs (104 atoms): 889 to 1,071 s each on 4 vCPUs (Intel Xeon).", "r²SCAN relaxation of the glass in the DFT code, 6 runs (104 atoms): 426 to 1,480 s each on 16 vCPUs (Intel Xeon).", "levels of the glass in the DFT code, once with HSE06 and twice with dielectric-dependent PBE0, 6 runs (104 atoms): 268 to 472 s each on 16 vCPUs (Intel Xeon).", "melt and quench of the insulator on the channel with PET-MAD, 10 runs (285 atoms): 493 to 1,374 s each on 16 vCPUs (AMD EPYC, Intel Xeon).", "r²SCAN relaxation of the stack in the DFT code, 10 runs (375 atoms): 441 to 1,314 s each on 16 vCPUs (Intel Xeon)."]}